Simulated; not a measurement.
{"formula": "Ag2MgO4", "space_group": "I4_1/a", "property": "effective masses", "method": {"name": "r²SCAN without spin–orbit coupling or phonons, as the bare bands' conductivity masses, averaged over each edge's carriers at 300 K", "program": "The DFT code and BoltzTraP2 26.3.1"}, "notes": ["A carrier's mass is the harmonic mean over directions.", "The distance to the next band is the least at one k-point, among the states within 0.1 eV of the edge.", "The remaining notes are on the crystal's structure and ground state.", "In our tests on oxides and fluorides of Cu or Ag that is beyond divalent, the gap in r²SCAN was typically 45 to 65% narrower than HSE06's, which may itself be too wide."], "caution": "Some of these results are doubtful; see the notes after them.", "values": {"electron_mass_mₑ": 2.0, "electron_masses_by_direction_mₑ": {"in the ab plane": 1.7, "along c": 3.1}, "electron_density_of_states_mass_mₑ": 2.1, "effective_density_of_conduction_states_at_300_K_per_cm3": 7.4e+19, "conduction_bottom_at": "Γ", "distance_to_the_next_conduction_band_eV": 0.69, "hole_mass_mₑ": 5.6, "hole_masses_by_direction_mₑ": {"in the ab plane": 4.2, "along c": 16}, "hole_density_of_states_mass_mₑ": 12, "effective_density_of_valence_states_at_300_K_per_cm3": 1.1e+21, "valence_top_at": "Γ", "distance_to_the_next_valence_band_eV": 0.0}, "structure": {"origin_choice": 2, "cell": {"a": 5.626, "c": 10.077}, "sites": [["Ag", "8c", 0, 0, 0], ["Mg", "4b", 0, 0.25, 0.625], ["O", "16f", 0.1757, 0.0654, 0.8303]], "relaxed_in": "r²SCAN", "starting_structure": "a calculated one from the Alexandria database"}, "ground_state": {"method": "r²SCAN", "program": "dft", "energy_above_hull_meV_per_atom": 88, "magnetic_order": "none"}, "notes_on_the_results": {"notes": ["Two bands meet at the valence top.", "The gap of these bands, 1.36 eV, is well under HSE06's with spin–orbit coupling, 2.36, so their edges may be other states than the real ones, or have other shapes."], "on_the_method": {"known_error": "We have no test on bands as narrow as its holes', whose masses depend strongly on the functional, and whose real carriers often hop as small polarons."}}, "run_times": {"this_property": ["r²SCAN single point with band energies, 2 runs (14 atoms, 4×4×4 k-mesh): 4 s (bands at 1 k-point) and 8 s (bands at 67 k-points) on 4 vCPUs (AMD EPYC).", "r²SCAN single point with band energies, 4 runs (14 atoms, 4×4×4 k-mesh): from 6 s (bands at 320 k-points) to 11 s (bands at 257 k-points) on 16 vCPUs (AMD EPYC), summing to 38 s.", "BoltzTraP2, band interpolation and Boltzmann transport (14 atoms, 9 bands, 580 irreducible k-points): 8 s on 4 vCPUs (Intel Xeon).", "Together these used 11 vCPU-minutes."]}}